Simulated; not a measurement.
{"formula": "Sm3IrO7", "space_group": "Pm", "property": "surface energy and band edges", "of": {"face": "(1 2 -1)", "termination": "half a plane of O, with O at 0.50 Å and O at 0.81 Å beneath it as cut"}, "method": {"name": "r²SCAN on a slab", "program": "our DFT code"}, "notes": ["The cut leaves half of one plane on each side, and a face that ends in a whole plane can have very different values.", "The slab is bare and stoichiometric. A learned potential (PET-OMat) chose its cut and starting positions, from which r²SCAN relaxed it, with its middle held.", "The values leave out spin–orbit coupling.", "The remaining notes are on the crystal's structure and ground state.", "The crystal's structure is within 0.1 Å of space group Amm2.", "Sm is calculated as trivalent, with its 4f electrons held in the core, so their moment and levels are left out. Its PAW file is pslibrary's, regenerated with an added f projector that was set by agreement with VASP.", "Sm's empty 4f level may really lie below the conduction band, and narrow the gap.", "The ground state's values with spin–orbit coupling are our DFT code's without it, plus the changes that VASP finds in r²SCAN, since our DFT code can't add it with our PAW files that hold 4f electrons in the core.", "The magnetic orders were compared without spin–orbit coupling, which is strong on Ir, and can change which is lowest.", "r²SCAN can choose the wrong magnetic order, or give one to a crystal that really has none."], "caution": "Some of these results are doubtful; see the notes after them.", "structure": {"cell": {"a": 6.514, "b": 7.409, "c": 6.598, "beta": 110.17}, "sites": [["Sm", "1a", 0, 0, 0], ["Sm", "1a", 0.4374, 0, 0.5607], ["Sm", "1b", 0.0452, 0.5, 0.1458], ["Sm", "1b", 0.5935, 0.5, 0.6074], ["Sm", "2c", 0.5547, 0.2471, 0.1165], ["Ir", "2c", 0.0136, 0.2517, 0.5728], ["O", "1a", 0.1055, 0, 0.6699], ["O", "1a", 0.3648, 0, 0.1954], ["O", "1a", 0.6261, 0, 0.9198], ["O", "1b", 0.4145, 0.5, 0.239], ["O", "1b", 0.6681, 0.5, 0.9675], ["O", "1b", 0.9176, 0.5, 0.4743], ["O", "2c", 0.0591, 0.291, 0.8787], ["O", "2c", 0.3123, 0.2933, 0.6073], ["O", "2c", 0.7005, 0.2108, 0.5148], ["O", "2c", 0.9462, 0.2124, 0.2545]], "relaxed_in": "r²SCAN", "starting_structure": "a calculated one from the Materials Project", "slab": {"atoms": 264, "thickness_A": 18.3, "surface_cell": {"a": 13.06, "b": 15.01, "gamma": 89.4}}}, "values": {"surface_energy_J_per_m2": null, "ionisation_energy_eV": null, "electron_affinity_eV": null}, "ground_state": {"method": "r²SCAN", "program": "our DFT code", "energy_above_hull_meV_per_atom": 2, "magnetic_order_without_4f_moments": "antiferromagnetic"}, "notes_on_the_results": {"notes": ["More than 3.5 Å below the face, neighbouring atoms move 1.0 Å against each other as the slab relaxes, so it may no longer be a piece of this crystal. So its figures are unreliable, and none is given as a value.", "The cut breaks 14.3 Sm–O (2.35 to 2.58 Å) and 2.0 Ir–O (1.98 to 2.00 Å) bonds per nm², besides 1.0 Sm–O (3.29 Å) contacts, for the two new faces together.", "The remaining notes are on the crystal's structure and ground state.", "The crystal's relaxation began in space group Cmcm with 22 atoms in the primitive cell, and didn't keep that symmetry.", "The pattern of the opposed spins is in doubt, since the order that was lowest in rougher runs seems to lack a change of structure by which the ground state gained.", "The ground state's band edges weren't searched for again with spin–orbit coupling, so its gap with that may be too wide.", "Without a U, the gap in r²SCAN of a compound with moments on an open d shell can be several times too narrow.", "By the formula's charges, its Ir has four 5d electrons, and in an octahedron spin–orbit coupling usually leaves such an ion with no moment (J = 0). So the real crystal may well have no moments on Ir, and no order of them. In our tests K₂OsBr₆ and Ba₂YIrO₆ kept their moments even with the coupling, though both are really non-magnetic (Warzanowski et al., doi:10.1103/PhysRevB.108.125120, 2023; and Hammerath et al., arXiv:1707.06027, 2017)."], "on_the_method": {"known_error": "None applies, since it gives no value."}}, "run_times": {"this_property": ["The learned potential PET-OMat, first guess at the structure, which DFT may not use (44 atoms): 19 s on 4 vCPUs (AMD EPYC).", "The learned potential PET-OMat, screening and relaxations of candidate slabs, 5 runs: from 3.1 min (at most 96 atoms, 1 face) to 8.9 min (at most 200 atoms, 8 faces) on 16 vCPUs, summing to 24 min.", "Our DFT code, r²SCAN single point, 25 runs (spin-polarised): from 56 s (44 atoms, 60 k-points) to 16 min (132 atoms, 36 k-points, cell with vacuum) on 16 vCPUs, summing to 3.3 h.", "Our DFT code, r²SCAN single point, 4 runs (132 atoms, spin-polarised, cell with vacuum): from 13 min (36 k-points) to 44 min (45 k-points) on 32 vCPUs (Intel Xeon), summing to 1.7 h.", "Our DFT code, r²SCAN relaxation in a fixed cell, 7 runs (spin-polarised, cell with vacuum): from 3.5 min (88 atoms, 8 k-points, 8 steps) to 16 min (132 atoms, 18 k-points, 7 steps) on 16 vCPUs (AMD EPYC), summing to 61 min.", "Our DFT code, r²SCAN relaxation in a fixed cell, 2 runs (264 atoms, 4 k-points, spin-polarised, cell with vacuum): 9.5 min (7 steps) and 43 min (10 steps) on 32 vCPUs.", "Our DFT code, r²SCAN single point with band energies, 4 runs (spin-polarised): from 15 s (22 atoms, 36 k-points, bands at 1 k-point) to 26 min (264 atoms, 6 k-points, bands at 14 k-points, cell with vacuum) on 16 vCPUs (AMD EPYC), summing to 38 min.", "Our DFT code, r²SCAN single point with band energies, 2 runs (spin-polarised, cell with vacuum): 37 min (132 atoms, 45 k-points, bands at 17 k-points) and 39 min (264 atoms, 6 k-points, bands at 14 k-points) on 32 vCPUs (Intel Xeon).", "Our DFT code, HSE06 single point with band energies (22 atoms, 36 k-points, bands at 7 k-points, spin-polarised): 19 min on 16 vCPUs (Intel Xeon).", "Our DFT code, HSE06 single point, unfinished, 2 runs (88 atoms, spin-polarised, cell with vacuum): 5.0 h (6 k-points) and 8.3 h (8 k-points) on 32 vCPUs (Intel Xeon).", "Together these used 641 vCPU-hours.", "These runs were for 8 cuts of its faces together."]}}